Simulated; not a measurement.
{"formula": "Cu3N", "space_group": "Pm-3m", "property": "the optical frequencies, with the atoms that move in each", "method": {"name": "lattice dynamics at Γ, starting from the crystal as relaxed in r²SCAN-L", "program": "VASP 6.6.1", "run_in": "r²SCAN-L", "as_run": ["VASP calculated the vibrations at Γ from displacements in r²SCAN-L, for the relaxed crystal."], "in_general": "The harmonic frequencies at the zone centre of the primitive cell are calculated in the ground state's own method and magnetic order, for a metal or an insulator. They leave out the longitudinal shift, anharmonicity and the rest of the zone, so they can't show that a crystal is stable. Against 15 or more crystals' measurements, r²SCAN's and HSE06's highest frequency was typically 2 or 3% off, more if soft. Our DFT code gives the force constants, or VASP the forces on displaced atoms, from which our own scripts take them. The scripts impose the crystal's symmetry and the acoustic sum rule, and find the modes."}, "notes": ["VASP calculated the vibrations at Γ from displacements in r²SCAN-L, for the relaxed crystal."], "values": {"lowest_optical_vibration_at_Γ_in_cm⁻¹": 89, "highest_vibration_at_Γ_without_the_longitudinal_shift_in_cm⁻¹": 640}, "structure": {"cell": {"a": 3.809}, "sites": [["Cu", "3c", 0, 0.5, 0.5], ["N", "1b", 0.5, 0.5, 0.5]], "relaxed_in": "r²SCAN-L", "starting_structure": "a measured one from the Crystallography Open Database"}, "notes_on_the_results": {"notes": ["Optical vibrations at Γ in cm⁻¹, each with the element that has the largest share of its kinetic energy: 89 (×3, 100% Cu), 154 (×3, 89% Cu), 640 (×3, 82% N). In a polar crystal these are the transverse frequencies.", "Each element's frequency in cm⁻¹, if one of its atoms moved in every primitive cell, all in step, with the other atoms held, as a root mean square over sites and directions: Cu 185 and N 583. That leaves out the forces between an atom and its own copies, the nearest 3.8 Å away, so an atom that moved alone could be far faster. The root mean square of all the frequencies at Γ, with the three acoustic ones as zero, is 332 cm⁻¹."]}, "run_times": {"this_calculation": ["VASP, r²SCAN-L forces in one displaced cell for Γ phonons, 6 runs (4 atoms, 500 k-points): 53 to 98 s each on 16 vCPUs, summing to 7.9 min."]}}